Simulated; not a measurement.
{"material": "amorphous Sn₅₇Zn₂₇Mg₁₆ oxide", "nominal_atomic_percent": {"Mg": 6.23, "O": 61.09, "Sn": 22.18, "Zn": 10.51}, "how_its_cells_were_made": "The learned potential PET-MAD-S 1.6 cooled 6 melts of about 99 atoms (starting temperature 3300 to 3500 K) at 72 to 230 K/ps, with its pressure corrected to DFT's, to 45% of their starting temperature, and then to 300 K in a few ps. VASP, in r²SCAN+rVV10 without spin, then relaxed each glass's atoms and volume at 0 K. Springs kept the hot anions from pairing. So fast a quench leaves more disorder than a real glass has, and the composition may really crystallise or unmix.", "cell": "Number 1 of 6. One cell's values scatter about the glass's.", "atoms_in_the_cell": {"Mg": 6, "O": 60, "Sn": 22, "Zn": 10}, "structure": {"method": "A learned potential's quench, last relaxed in r²SCAN+rVV10 by our DFT code.", "cubic_cell_side_angstrom": 10.74, "positions_angstrom": {"Mg": [[5.47, 8.64, 8.63], [7.26, 6.35, 3.34], [7.87, 4.16, 6.47], [5.2, 1.26, 6.8], [5.7, 9.69, 4.49], [4.85, 3.86, 1.29]], "O": [[1.07, 1.88, 4.85], [10.43, 8.78, 0.29], [4.74, 8.31, 2.14], [9.88, 10.39, 6.23], [6.42, 3.59, 10.56], [8.56, 3.18, 2.15], [2.54, 1.58, 9.34], [1.79, 4.24, 6.28], [2.74, 4.37, 0.64], [5.96, 8.18, 10.42], [7.44, 5.49, 5.1], [5.4, 2.02, 8.72], [2.2, 7.8, 2.84], [0.58, 0.93, 0.46], [8.57, 2.79, 5.25], [8.37, 10.04, 8.92], [4.55, 10.31, 8.16], [8.83, 0.02, 1.2], [9.91, 8.27, 3.04], [1.91, 10.08, 6.42], [2.92, 7.12, 0.02], [3.95, 5.82, 2.4], [0.69, 2.96, 2.0], [4.9, 0.74, 4.95], [5.86, 2.93, 2.77], [6.26, 0.39, 10.46], [4.14, 7.45, 7.81], [4.86, 5.53, 9.94], [7.8, 3.13, 8.27], [6.52, 8.35, 7.01], [3.46, 3.2, 3.95], [6.0, 7.53, 4.28], [3.87, 2.02, 0.92], [3.93, 8.88, 5.0], [8.8, 5.79, 2.25], [7.1, 0.6, 7.06], [0.85, 7.33, 5.81], [6.3, 5.6, 1.67], [7.6, 8.48, 1.88], [9.31, 8.01, 7.31], [9.61, 0.79, 3.55], [0.69, 9.52, 8.84], [1.02, 3.58, 9.34], [10.64, 2.17, 7.4], [8.33, 6.47, 10.37], [1.34, 6.62, 8.49], [9.58, 4.05, 10.74], [9.21, 1.59, 9.81], [1.02, 5.34, 3.31], [5.72, 3.5, 6.5], [6.79, 5.65, 7.81], [6.07, 10.73, 2.71], [0.31, 6.33, 0.79], [3.3, 2.0, 6.57], [7.67, 9.65, 4.8], [4.27, 5.86, 5.42], [2.89, 0.35, 3.09], [3.96, 10.0, 0.42], [9.62, 5.0, 7.58], [3.7, 4.31, 8.05]], "Sn": [[8.62, 9.82, 3.08], [9.83, 1.7, 1.69], [1.92, 2.57, 0.32], [10.05, 10.45, 10.03], [4.27, 0.72, 9.86], [4.96, 6.82, 0.75], [3.2, 6.09, 8.9], [9.31, 7.43, 1.18], [7.38, 1.19, 8.97], [3.85, 3.89, 5.81], [8.09, 9.59, 6.83], [7.83, 4.68, 0.69], [5.77, 4.04, 8.64], [1.86, 2.69, 7.71], [10.04, 1.51, 5.49], [2.08, 6.01, 1.64], [4.54, 1.49, 3.11], [9.77, 3.42, 8.87], [6.1, 6.59, 6.11], [0.41, 8.92, 6.95], [5.99, 9.64, 1.06], [4.0, 7.28, 3.87]], "Zn": [[8.61, 6.54, 8.44], [0.58, 5.7, 6.85], [7.44, 2.9, 3.75], [0.98, 7.78, 9.99], [1.52, 3.49, 3.91], [3.49, 9.11, 6.89], [0.57, 7.31, 3.94], [10.36, 4.64, 1.98], [2.94, 9.52, 2.03], [2.6, 0.52, 5.05]]}}, "density": {"method": "The volume that VASP's r²SCAN+rVV10 gave after the learned potential's quench.", "known_error": "It was 4% from the measured density (root mean square) in 45 oxide glasses and dense films.", "g_per_cm3": 5.86}, "thermal_conductivity": {"method": "Calculated by the harmonic theory of Allen and Feldman, in r²SCAN+rVV10 without spin, by our plane-wave PAW DFT code. That relaxed the cell's atoms again at its volume, to 0.003 eV/Å, and found its force constants by perturbation theory, at 500 eV and Γ. They were interpolated to 4×4×4 wavevectors, with the long-ranged forces of the Born charges. A mode's diffusivity sums its couplings to the others by the heat flux, and we gave that sum's delta function a Gaussian's standard deviation of 1.1 meV, which is four spacings of the lower half of the modes. The modes have Bose–Einstein statistics, and the structure is frozen at every temperature. Anharmonicity, the long free paths of sound waves, any electrons' heat and a film's interfaces are left out.", "known_error": "It usually reads low, and it failed its check on films. For about 55 bulk oxide glasses at room temperature, it gave a median 0.8 of the measured value, and 0.65 to 1.1 for eight in ten. About a quarter of those were measured as diffusivities, which we multiplied by our own heat capacities. For 19 oxide and nitride films the median was 0.8 too, but that range was 0.5 to 1.6, and it predicted the changes between one laboratory's films no better than assuming none. In–Zn and In–Ga–Zn oxides read 0.45 to 0.75, and no oxide of Hf or Zr could be checked. Other temperatures are nearly unchecked, and the cold values can be much lower still, as Si₃N₄'s was at 100 K.", "at_300_k_w_per_m_k": 0.796, "along_x_y_and_z_at_300_k_w_per_m_k": [0.773, 0.82, 0.795], "by_temperature_w_per_m_k": {"100 K": 0.423, "150 K": 0.57, "200 K": 0.673, "250 K": 0.745, "300 K": 0.796, "400 K": 0.858, "500 K": 0.893, "600 K": 0.913}}, "dielectric_response": {"method": "Perturbation theory in r²SCAN+rVV10 by our DFT code, on a shifted 2×2×2 mesh, with the ions' part from the harmonic modes at Γ. One soft mode can dominate that part in a cell.", "known_error": "These weren't themselves checked against measurements. In 356 oxide cells both constants were a median 2% above those of a method in VASP, whose static constant erred by about 25% against measured oxides. That one was 1.6 to 1.8 times too high for five of nine films with much La or Zr, and only 0.4 to 0.6 of the four highest measured constants, those of Nb₂O₅, SrTa₂O₆, LaLuO₃ and a bismuth borate.", "electronic_dielectric_constant": 3.99, "static_dielectric_constant": 13.4, "mean_born_charges_e": {"Mg": 2.11, "O": -2.03, "Sn": 3.96, "Zn": 2.19}}, "notes_on_the_results": {"remarks": ["1 of the 6 melts showed Bragg peaks at first, and ended amorphous only when cooled again, faster."]}, "run_times": ["r²SCAN+rVV10 relaxation, perturbation theory with a field and Allen–Feldman sums in our DFT code (98 atoms): 523 s on 16 vCPUs (AMD EPYC)."]}